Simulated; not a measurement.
{"formula": "Sr3Ir4Ga4", "space_group": "I-43m", "property": "phonon-limited electrical resistivity", "method": {"name": "Harmonic phonons and their coupling to the electrons by linear response in r²SCAN, without spin–orbit coupling, and then the Boltzmann equation, whose result our own script scales to the converged plasma energy", "program": "dft", "known_error": "In our tests it gave 0.35 to 1.6 times the measured resistivities of 37 compounds, and typically 0.85 times."}, "notes": ["The mesh of phonons stands for a supercell 13 Å wide. The electrons' smearing of 0.4 eV, with which the phonons were calculated, can hide a weak charge-density wave. For the sums over the Fermi surface, the phonons and their coupling were interpolated onto a much denser mesh.", "The wire is a square one along an edge of the cubic cell, whose walls scatter every electron diffusely. Wires in other directions may differ: in our two tests on cubic metals, they gave up to 7% more in NiAl, and about twice as much in ReO₃.", "Spin–orbit coupling is left out, which may matter with Ir.", "In our tests on 20 superconductors, λ in r²SCAN was typically 1.5 times the value inferred from experiment."], "caution": "Some of these results are doubtful; see the notes after them.", "values": {"resistivity_300K_microohm_cm": 78, "resistivity_rise_300K_percent_per_K": 0.35, "resistivity_77K_microohm_cm": 15, "resistivity_of_8nm_wire_along_best_of_three_axes_300K_microohm_cm": 120, "current_weighted_mean_free_path_300K_nm": 4.3, "drude_lifetime_300K_fs": 12, "electronic_thermal_conductivity_by_wiedemann_franz_300K_W_per_m_K": 9.4, "plasma_energy_eV": 2.3, "root_mean_square_fermi_speed_1e6_m_per_s": 0.32, "states_of_both_spins_at_fermi_level_per_eV_per_atom": 0.43, "electron_phonon_coupling_lambda": 0.35, "transport_electron_phonon_coupling": 0.35, "phonon_energy_below_which_half_of_the_transport_coupling_lies_meV": 12, "phonon_energy_below_which_half_of_the_resistivity_at_77K_lies_meV": 11}, "structure": {"cell": {"a": 7.75}, "sites": [["Sr", "6b", 0, 0.5, 0.5], ["Ir", "8c", 0.1279, 0.1279, 0.1279], ["Ga", "8c", 0.3086, 0.3086, 0.3086]], "relaxed_in": "r²SCAN", "starting_structure": "a calculated one from the Materials Project"}, "ground_state": {"method": "r²SCAN", "program": "dft", "energy_above_hull_meV_per_atom": 6, "magnetic_order": "none"}, "notes_on_the_results": {"notes": ["A separate calculation in PBEsol, with spin–orbit coupling, gave 120 μΩ cm at 300 K, so either value may be well off.", "The density of states is averaged over much less than 0.1 eV, and a mean over that range differs from it.", "In μΩ cm, the resistivity is 1207 times the transport coupling, λ_tr, over the square of the plasma energy in eV, times 0.98 for how fully 300 K excites the phonons, and times 1.00 for the rest: the current favours the states that scatter least, and the bands change within kT of the Fermi level. The rise with temperature and the value at 77 K are by Ziman's formula, which at 77 K lay 10 to 80% above the full Boltzmann equation in our tests.", "The mean free path isn't scaled to the converged plasma energy, and its convergence with the mesh for the Fermi surface wasn't checked. With an eighth of the points on the mesh for the Fermi surface, the resistivity comes out within 1%, and the wire's differs by 3%. The full mesh's density of states is within 3% of the converged one. The phonons' own mesh wasn't refined."]}, "run_times": {"this_property": ["r²SCAN single point, 2 runs (11 atoms): 7 s (4×4×4 k-mesh) and 24 s (8×8×8 k-mesh) on 4 vCPUs (AMD EPYC).", "r²SCAN relaxation (11 atoms, 6×6×6 k-mesh, 3 steps): 18 s on 4 vCPUs (AMD EPYC).", "r²SCAN DFPT electron–phonon coupling with its ground state, Boltzmann resistivity and Eliashberg equations (11 atoms, 4×4×4 k-mesh, 2×2×2 q-mesh, 12×12×12 fine k- and q-mesh): 37 min on 16 vCPUs (AMD EPYC).", "Together these used 9.8 vCPU-hours."]}}